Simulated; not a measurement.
{"fragment": "H", "formula": "H", "covered_by": "dmap*, 4 in the cell, or 2.2 a nm²", "abbreviations": {"dmap": "1-dimethylamino-2-propoxide, C5H12NO"}, "face": "θ-CuAl₂(001)", "about": "Part of a network of reactions for the thermal atomic layer deposition of CuAl2 on itself. The slab was cut from the crystal at rev-vdW-DF2's lattice (a = 6.044, c = 4.870 Å), and is 7.1 Å thick, with its lowest 55% of atoms held and Al outermost. In rev-vdW-DF2 it had the lowest surface energy of 29 endings of 9 low-index faces that aren't polar, each in its smallest cell, at chemical potentials midway between those of the film's equilibria with its two neighbouring solids. In rev-vdW-DF2's tests of this slab with Cl, CO and an adatom, a finer k-mesh than the energies' moved an energy of adsorption by up to 0.07 eV (5.8%), a wider cell (where the site was the same) by 0.02 eV (1.8%), and more held layers by 0.10 eV (8.0%), where the percentages are of those energies' mean size. The film is taken to be this form of the crystal, though it may grow in another, or be amorphous.", "method": "Plane-wave PAW DFT in our DFT code. rev-vdW-DF2 made the structures and vibrations, from starts that learned potentials proposed, and r²SCAN+rVV10, optB88-vdW and RPBE are single points on those structures. optB88-vdW is close kin to rev-vdW-DF2, so their agreement shows little. RPBE has no dispersion, so it binds large fragments too weakly, to the slab and to each other. A star marks what is adsorbed. Energies are electronic, with no zero-point energy unless they say so. PET-MAD ran with D3 dispersion. The slab is Al80Cu30, with its lowest 60 atoms held, in a cell of 1.83 nm² by 27.5 Å, with a dipole correction. Its k-mesh is 2×2 shifted for structures and 3×3 for energies, which are extrapolated from a Gaussian smearing of 0.2 eV. Each energy had a search for lower electronic states. rev-vdW-DF2's also tested for a magnet, and the other methods have spin only where it found one. In a bond or a structure the slab's atoms are marked (s) and the layer's (l), and z is from the slab's highest atom under the layer alone. Atoms count as bonded within 1.22 times the sum of their covalent radii plus 0.1 Å, and hollows of different stacking aren't told apart. Wavenumbers are with the slab held still, so by the reduced mass the stretch of a bond to one of its atoms is too low, by up to about half where that atom is much the lighter. The layer is held still too, so the stretch of a heavy atom's bond to one of its light atoms can be several times too low. The layer's copies are spectators, and whatever the equation names is added to them. Every structure has that same count, which stay whole on the slab but are arranged anew, and its energy is taken against the layer alone, as its own search arranged it, which needn't be the lowest way. What is added can squeeze the spectators into the rest of a small cell, which can cost more than on a wide face at this coverage. Only a metal atom that is added, bare or in a complex, may bond to spectators, and not if one of its ligands is their like. Any other bond to one counts as another species, and so as another step. Whether such a layer would form, or last at a process's temperature, isn't tested here.", "the_layer_alone_in_rev-vdW-DF2": {"copies_by_their_bonds": {"N to 1 Al; O to 2 Al": 2, "O to 2 Al": 1, "N to 1 Al; O to 1 Al": 1}, "it_rebuilds_the_face": "It moves atoms of the slab by up to about 0.8 Å."}, "known_errors": ["Against 9 binding energies of H, O and small molecules on Ru, Rh and Ir, derived from measurements, the mean absolute error was 0.33 eV (29% of the mean size) in rev-vdW-DF2, 0.49 (43%) in r²SCAN+rVV10, 0.33 (29%) in optB88-vdW and 0.29 (25%) in RPBE. In rev-vdW-DF2, all of them were too strong. RPBE's error is mostly that of NH₃ and two alkanes, which it binds too weakly or not at all. In rev-vdW-DF2, 7 differences between them of over 0.2 eV (0.61 on average) were 25% off, and 100% had the right sign. So rev-vdW-DF2 missed our pass mark (0.2 eV and 25%, with differences under 50% off and 85% right in sign). Trends between faces are barely tested. No measured case had a halogen, a precursor or a large ligand, or was on Mo or a compound.", "That check is of clean faces. Among spectators only two values were checked, water's binding among O on Ru and CO's barrier to burning among O on Rh (with 0.44 of a layer, against the measured 0.5), and the mean absolute error was 0.18 eV (20% of the mean size) in rev-vdW-DF2, 0.33 (37%) in r²SCAN+rVV10, 0.18 (21%) in optB88-vdW and 0.27 (30%) in RPBE. These are too few for a pass.", "A lower arrangement may exist. A fragment that is no step's reactant has seldom had such a start.", "Of 161 random states and tops on covered faces, a search twice as long from another seed found one lower by over 0.1 eV for 29 (18%), by 1.12 eV at most, and only a higher one for 25. It found one for 1 of the 2 that had none.", "In 14 random cases with no spin in the narrower cells, VASP's r²SCAN+rVV10 gave the saddles' heights over their two ends within 0.008 eV of this program's on average (1.0% of their mean size), and 0.04 eV at worst."], "search": "The learned potential PET-MAD relaxed 122 starts, and then 64 changes to the lowest. Some were set aside, as a spectator broke up (4 starts); it bonded to a spectator (1 start). Another learned potential relaxed the lowest again. DFT relaxed 4 of the proposed structures.", "reaction": "0.5 H2(g) → H*", "its_energy_eV": {"covered": {"rev-vdW-DF2": -0.3, "r²SCAN+rVV10": -0.3, "optB88-vdW": -0.37, "RPBE": -0.19, "range": "0.18 eV, 62% of their mean size (0.07 eV without RPBE)", "signs": "agree"}, "clean": {"rev-vdW-DF2": -0.09, "r²SCAN+rVV10": -0.07, "optB88-vdW": -0.14, "RPBE": -0.03}}, "rise_from_the_clean_face_eV": {"rev-vdW-DF2": -0.21, "r²SCAN+rVV10": -0.23, "optB88-vdW": -0.23, "RPBE": -0.16, "range": "0.07 eV, 34% of their mean size (0.02 eV without RPBE)", "signs": "agree"}, "in_rev-vdW-DF2": {"bonded": "H to 1 Al", "bonded_on_the_clean_face": "H to 1 Al", "bonds_to_the_slab_Å": {"H1–Al(s)": [1.64]}, "bader_charge_e": -0.73, "work_function_eV": {"the_layer_alone": 2.15, "with_it": 2.21}, "wavenumbers_cm-1": "456 560 1583", "to_the_nearest_spectators_Å": ["H1–H(l) 2.08", "H1–H(l) 2.57", "H1–H(l) 4.62"], "structure_Å": "H1 0.00 0.00 1.55; Al(s) 0.26 -0.28 -0.05; H(l) -0.55 -1.90 2.16; H(l) 1.73 1.72 2.36; H(l) 4.56 0.02 2.29"}, "notes": ["Some of the clean face's values are from a cell of another width."], "notes_on_the_results": {"doubts": ["H*, with the layer, moves an atom of the slab by about 0.82 Å, so it doesn't simply lie on the face as that was cut."]}, "run_times": ["a search for a fragment's layers with the learned potential PET-MAD (300 atoms): 11,188 s on 16 vCPUs (AMD EPYC).", "anneals by molecular dynamics, and relaxations with a learned potential, and not DFT (186 atoms): 157 s on one shared H100.", "relaxations with a learned potential, and not DFT, 2 runs (186 to 187 atoms): 2 s each on one shared H100.", "rev-vdW-DF2 relaxation of a slab in our DFT code, 9 runs (186 to 187 atoms): 207 to 1,052 s each on 16 vCPUs (AMD EPYC, Intel Xeon).", "rev-vdW-DF2 single point on a slab in our DFT code, with a search for lower electronic states, 3 runs (186 to 187 atoms): 115 to 308 s each on 16 vCPUs (AMD EPYC, Intel Xeon).", "a search for a fragment's poses with the learned potential PET-MAD (111 atoms): 78 s on 16 vCPUs (AMD EPYC).", "a search for a fragment's poses among spectators with the learned potential PET-MAD (187 atoms): 1,474 s on 16 vCPUs (Intel Xeon).", "r²SCAN+rVV10 single point on a slab in our DFT code, with a search for lower electronic states, 2 runs (186 to 187 atoms): 252 to 671 s each on 16 vCPUs (AMD EPYC, Intel Xeon).", "optB88-vdW single point on a slab in our DFT code, with a search for lower electronic states, 2 runs (186 to 187 atoms): 106 to 144 s each on 16 vCPUs (AMD EPYC, Intel Xeon).", "RPBE single point on a slab in our DFT code, with a search for lower electronic states, 2 runs (186 to 187 atoms): 84 to 89 s each on 16 vCPUs (AMD EPYC).", "rev-vdW-DF2 force constants of an adsorbate by finite differences in our DFT code (187 atoms): 154 s on 16 vCPUs (AMD EPYC)."]}